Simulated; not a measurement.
{"material": "amorphous B₀.₈Hf₀.₂O₁.₃₇N₀.₁₅ on monolayer WSe₂", "family": "amorphous insulators on monolayer channels", "design": {"channel": "WSe2", "host": "B", "guest": "Hf", "share": 0.2, "nitrogen": 0.1}, "what": "one periodic stack of amorphous B₀.₈Hf₀.₂O₁.₃₇N₀.₁₅ and monolayer WSe₂, with two interfaces", "formula": "Hf12W12B48H8N10O85Se24", "method": "A stack is periodic, with one perfect trigonal prismatic sheet of 12 formula units between the two faces of a film of the insulator. The film was melted and quenched alone by the learned potential PET-MAD, with every mass set to 25 u, and four hydrogens on each face, which extra anions balance (two H₂O in an oxide). Restraints kept it within 21 Å, the anions apart, and each hydrogen on an anion near its face. That potential, with D3's dispersion, laid the sheet on the film and set the stack's height. Then r²SCAN+rVV10 relaxed its atoms for up to about eight steps at Γ, and r²SCAN at one other k-point lined up the sheet and the film's middle by the potentials at their atoms. The insulator's edges are medians over 6 cells of the glass alone, which PET-MAD quenched and r²SCAN relaxed. They are from PBE0 with 1/ε∞ of exact exchange, in one snapshot of PET-MAD's zero-point and 300 K vibrations. The sheet is cut from the 2H crystal, as r²SCAN+rVV10 relaxes that. Its edges are the free sheet's in HSE06, each moved as spin–orbit coupling moves r²SCAN's. The code is our DFT code, but for the crystal, the spin–orbit shifts and the glass's ε∞, which are VASP's.", "check_against_measurements": {"summary": "This method failed its check, against 20 barriers for holes by photoemission on MoS₂ and WS₂ of one or more layers. A change of insulator was 1.31 eV off (root mean square), where 0.5 was allowed and predicting no change gives 1.28. The values were 1.0 eV off, and the worst, one each of TiO₂ and ZnO, 2.5 eV. Three changes of channel on silica were 0.95 eV off, against 0.57. Six conduction edges by internal photoemission were from 0.4 eV too low to 1.4 eV too high. These figures are from before hydrogen was tethered to the anions in the melt. The channel's gap, which the barrier for electrons subtracts, is unchecked, as are the density, the permittivity and the bonds.", "properties": {}}, "caveats": ["The barriers rest on the dipoles of the film's faces, which the potential and the assumed amount of hydrogen set, and the standard errors leave that out. The potential feels no long-range field, and nothing keeps a film unpolarised. So a stack's barriers are for the film's middle, between faces whose own can differ by 2 eV. An insulator that is grown on a sheet may meet it quite differently, and its screening of the sheet's gap isn't included.", "A stack has a gap if r²SCAN gives it over 0.3 eV at its one k-point. The others are averaged in, and the mean is unsound if they are the majority.", "By our own rule, a cell is partly crystallised if its cations' strongest Bragg peak is over half a perfect crystal's. Glassy ones have 0.15 to 0.4 of it, and some lie between.", "The hybrid's gaps of these glasses can miss those of real films by about 2 eV either way. Silica's is 9.9 eV against a measured 8.9 (Afanas'ev and Stesmans, 2000).", "The quick quench leaves defects in some films, such as molecules of water, or silicon with under four anions."], "this_stack": {"electron_barrier_ev": 3.28, "hole_barrier_ev": 2.951, "r2scan_gap_at_one_k_point_ev": 2.248}, "mean_of_all_stacks": {"electron_barrier_ev": 2.152, "hole_barrier_ev": 4.079, "percent_with_a_gap": 100.0}, "partly_crystallised": false, "strongest_bragg_peak_of_the_cations": 0.136, "closest_pair_across_without_hydrogen": {"atoms": "Se–B", "angstrom": 3.12}, "hydrogens_on_no_anion": 0, "oxygens_with_two_or_more_hydrogens": 0, "quench_ps": 15.0, "structure_from_learned_potential": {"lattice_angstrom": [[11.424, 0.0, 0.0], [-5.712, 9.894, 0.0], [0.0, 0.0, 27.851]], "sites_fractional": [["W", 0.1793, 0.6852, 0.0542], ["Se", 0.846, 0.3512, 0.9952], ["Se", 0.8452, 0.3521, 0.1145], ["W", 0.3453, 0.0185, 0.0537], ["Se", 0.0125, 0.6849, 0.9945], ["Se", 0.0127, 0.6853, 0.1139], ["W", 0.1785, 0.185, 0.0544], ["Se", 0.846, 0.853, 0.9944], ["Se", 0.8461, 0.8513, 0.1142], ["W", 0.3455, 0.5181, 0.0543], ["Se", 0.0119, 0.1853, 0.995], ["Se", 0.013, 0.1852, 0.1148], ["W", 0.5127, 0.8519, 0.0543], ["Se", 0.1787, 0.5177, 0.995], ["Se", 0.1794, 0.519, 0.1141], ["W", 0.5118, 0.3517, 0.0542], ["Se", 0.1786, 0.0188, 0.9942], ["Se", 0.1791, 0.0181, 0.1136], ["W", 0.6794, 0.6861, 0.054], ["Se", 0.3454, 0.3515, 0.9944], ["Se", 0.3455, 0.3517, 0.1141], ["W", 0.8468, 0.0188, 0.055], ["Se", 0.512, 0.6849, 0.9944], ["Se", 0.5121, 0.6849, 0.1138], ["W", 0.6792, 0.1855, 0.0549], ["Se", 0.3465, 0.8519, 0.9943], ["Se", 0.3458, 0.8525, 0.1133], ["W", 0.846, 0.5183, 0.0543], ["Se", 0.5132, 0.1857, 0.9947], ["Se", 0.5108, 0.1844, 0.1137], ["W", 0.0121, 0.8518, 0.0541], ["Se", 0.6792, 0.5183, 0.9944], ["Se", 0.6793, 0.5198, 0.1132], ["W", 0.0121, 0.3513, 0.0549], ["Se", 0.6809, 0.0198, 0.9958], ["Se", 0.679, 0.0182, 0.1146], ["N", 0.6525, 0.4465, 0.3748], ["B", 0.4405, 0.513, 0.761], ["O", 0.5085, 0.9655, 0.2327], ["B", 0.0226, 0.6981, 0.5682], ["B", 0.8203, 0.8349, 0.6466], ["B", 0.0621, 0.5589, 0.7623], ["O", 0.684, 0.7797, 0.651], ["B", 0.8984, 0.6233, 0.7953], ["O", 0.8229, 0.6392, 0.3518], ["B", 0.6189, 0.9515, 0.2471], ["O", 0.8456, 0.5126, 0.8284], ["B", 0.7282, 0.0765, 0.3188], ["O", 0.1603, 0.5819, 0.7274], ["O", 0.5914, 0.3282, 0.4489], ["O", 0.3942, 0.1294, 0.4749], ["O", 0.5238, 0.462, 0.6216], ["B", 0.8876, 0.8276, 0.7742], ["O", 0.467, 0.6393, 0.5813], ["O", 0.0582, 0.3992, 0.6499], ["Hf", 0.987, 0.6395, 0.3058], ["O", 0.7916, 0.8265, 0.5254], ["O", 0.0079, 0.8811, 0.7518], ["O", 0.8108, 0.4628, 0.3032], ["O", 0.5716, 0.0844, 0.8912], ["O", 0.7804, 0.3544, 0.5731], ["O", 0.8445, 0.0444, 0.5519], ["O", 0.2069, 0.1578, 0.4751], ["B", 0.5987, 0.6711, 0.4477], ["N", 0.0392, 0.4279, 0.4279], ["B", 0.6547, 0.0318, 0.887], ["Hf", 0.1582, 0.3268, 0.5988], ["O", 0.8793, 0.3846, 0.4975], ["O", 0.5979, 0.1764, 0.6089], ["Hf", 0.4795, 0.7439, 0.8517], ["O", 0.9853, 0.5964, 0.6645], ["O", 0.5878, 0.6551, 0.8497], ["O", 0.0714, 0.5927, 0.357], ["N", 0.4023, 0.3493, 0.2536], ["B", 0.5859, 0.3201, 0.4007], ["O", 0.3964, 0.0061, 0.3298], ["O", 0.1817, 0.3554, 0.3918], ["Hf", 0.5337, 0.4992, 0.5421], ["B", 0.497, 0.2563, 0.484], ["B", 0.7528, 0.4953, 0.3384], ["O", 0.7329, 0.2417, 0.7864], ["O", 0.5808, 0.7791, 0.4448], ["B", 0.2786, 0.5739, 0.7277], ["O", 0.5202, 0.2011, 0.3758], ["O", 0.6044, 0.8978, 0.8924], ["O", 0.8891, 0.7622, 0.2649], ["O", 0.4377, 0.1579, 0.2428], ["O", 0.9065, 0.9409, 0.3135], ["B", 0.0932, 0.339, 0.4288], ["B", 0.7351, 0.0849, 0.6696], ["B", 0.4504, 0.823, 0.2272], ["O", 0.3839, 0.2273, 0.643], ["B", 0.4473, 0.1697, 0.6656], ["O", 0.3382, 0.8169, 0.8372], ["O", 0.9395, 0.5473, 0.4304], ["B", 0.8516, 0.0477, 0.6028], ["O", 0.9028, 0.9565, 0.6212], ["B", 0.6786, 0.2243, 0.569], ["O", 0.0411, 0.4158, 0.8863], ["B", 0.2137, 0.7466, 0.2335], ["B", 0.3746, 0.9185, 0.8113], ["O", 0.8351, 0.22, 0.6799], ["O", 0.3421, 0.6255, 0.6834], ["B", 0.337, 0.5528, 0.5684], ["O", 0.6036, 0.3637, 0.2128], ["B", 0.4901, 0.0453, 0.6102], ["B", 0.945, 0.446, 0.4579], ["O", 0.2325, 0.2834, 0.8515], ["O", 0.6297, 0.4741, 0.8613], ["B", 0.9439, 0.2766, 0.6503], ["N", 0.8282, 0.082, 0.3522], ["O", 0.4888, 0.4648, 0.7981], ["B", 0.9583, 0.8649, 0.2986], ["O", 0.9833, 0.2316, 0.8286], ["O", 0.2327, 0.8736, 0.2301], ["O", 0.738, 0.3482, 0.8833], ["O", 0.7301, 0.0361, 0.2719], ["O", 0.9751, 0.0166, 0.4908], ["O", 0.5475, 0.9067, 0.5038], ["O", 0.2222, 0.5455, 0.5857], ["B", 0.5177, 0.1044, 0.3476], ["N", 0.9976, 0.6366, 0.7621], ["O", 0.9663, 0.567, 0.5513], ["O", 0.4147, 0.0195, 0.7837], ["B", 0.6841, 0.8694, 0.7787], ["O", 0.6945, 0.6718, 0.4147], ["O", 0.1373, 0.1552, 0.5799], ["O", 0.5301, 0.2286, 0.7037], ["Hf", 0.1025, 0.9698, 0.5885], ["O", 0.1431, 0.7493, 0.5924], ["O", 0.6523, 0.1382, 0.531], ["O", 0.1627, 0.9516, 0.6566], ["O", 0.2327, 0.8079, 0.684], ["B", 0.0801, 0.1397, 0.4773], ["B", 0.2711, 0.0943, 0.4964], ["O", 0.5676, 0.8146, 0.2357], ["O", 0.8408, 0.7019, 0.7987], ["O", 0.228, 0.0115, 0.5341], ["B", 0.029, 0.531, 0.4001], ["O", 0.6372, 0.0243, 0.7033], ["Hf", 0.872, 0.333, 0.8364], ["O", 0.3216, 0.7242, 0.2243], ["Hf", 0.5094, 0.6206, 0.6554], ["B", 0.6133, 0.9035, 0.4632], ["O", 0.0962, 0.6443, 0.2511], ["N", 0.3173, 0.5207, 0.7677], ["B", 0.5603, 0.0014, 0.536], ["O", 0.2131, 0.134, 0.2774], ["B", 0.1626, 0.2768, 0.3538], ["Hf", 0.1557, 0.6223, 0.6445], ["O", 0.0416, 0.4608, 0.7952], ["O", 0.733, 0.0223, 0.6285], ["O", 0.9612, 0.0555, 0.8821], ["B", 0.4062, 0.3539, 0.6384], ["B", 0.2813, 0.2711, 0.2817], ["O", 0.5061, 0.3193, 0.5263], ["O", 0.954, 0.1945, 0.6152], ["O", 0.635, 0.1071, 0.3346], ["O", 0.2441, 0.3352, 0.3145], ["O", 0.5134, 0.5514, 0.7201], ["O", 0.3158, 0.5786, 0.8723], ["N", 0.4052, 0.0288, 0.6503], ["O", 0.0543, 0.2403, 0.4627], ["O", 0.7294, 0.6063, 0.5475], ["N", 0.9649, 0.7826, 0.5592], ["B", 0.7749, 0.0574, 0.3989], ["B", 0.9389, 0.0559, 0.3396], ["O", 0.8797, 0.7686, 0.664], ["O", 0.7906, 0.1227, 0.873], ["O", 0.3026, 0.3794, 0.6476], ["N", 0.7998, 0.8811, 0.7728], ["O", 0.5312, 0.5669, 0.4773], ["O", 0.0733, 0.861, 0.3126], ["B", 0.5739, 0.537, 0.8348], ["O", 0.4742, 0.9555, 0.5753], ["B", 0.9149, 0.1291, 0.8603], ["B", 0.8728, 0.4398, 0.5407], ["O", 0.3134, 0.4318, 0.547], ["Hf", 0.0257, 0.7663, 0.7001], ["O", 0.0665, 0.1401, 0.3534], ["B", 0.7178, 0.5902, 0.3886], ["B", 0.7312, 0.4479, 0.8593], ["Hf", 0.5878, 0.1287, 0.7445], ["B", 0.2699, 0.9276, 0.6617], ["O", 0.5665, 0.8563, 0.7889], ["B", 0.8685, 0.9649, 0.5224], ["Hf", 0.1901, 0.4248, 0.8335], ["B", 0.4828, 0.2968, 0.2353], ["Hf", 0.2669, 0.9985, 0.2832], ["B", 0.8303, 0.7367, 0.5432], ["N", 0.7103, 0.0209, 0.438], ["H", 0.8007, 0.7481, 0.257], ["H", 0.4941, 0.1252, 0.2288], ["H", 0.6257, 0.447, 0.1966], ["H", 0.4434, 0.4508, 0.2553], ["H", 0.3228, 0.2985, 0.854], ["H", 0.6191, 0.1839, 0.8899], ["H", 0.0735, 0.4936, 0.9068], ["H", 0.0551, 0.0919, 0.8727]]}, "structure_after_r2scan": {"lattice_angstrom": [[11.424, 0.0, 0.0], [-5.712, 9.894, 0.0], [0.0, 0.0, 27.851]], "sites_fractional": [["W", 0.1869, 0.699, 0.0499], ["Se", 0.8532, 0.365, 0.9899], ["Se", 0.8528, 0.3647, 0.1101], ["W", 0.353, 0.0314, 0.0492], ["Se", 0.0197, 0.698, 0.9898], ["Se", 0.0202, 0.6989, 0.1098], ["W", 0.1866, 0.1989, 0.0496], ["Se", 0.8528, 0.865, 0.9895], ["Se", 0.8533, 0.8653, 0.1099], ["W", 0.3536, 0.532, 0.0498], ["Se", 0.0198, 0.199, 0.9895], ["Se", 0.0203, 0.1984, 0.1098], ["W", 0.5192, 0.8644, 0.0495], ["Se", 0.1863, 0.5318, 0.9902], ["Se", 0.1867, 0.532, 0.1098], ["W", 0.5193, 0.3648, 0.0498], ["Se", 0.1858, 0.0318, 0.9895], ["Se", 0.1866, 0.032, 0.1094], ["W", 0.6864, 0.6995, 0.0497], ["Se", 0.3535, 0.3657, 0.9895], ["Se", 0.3529, 0.365, 0.1098], ["W", 0.854, 0.0318, 0.0498], ["Se", 0.5196, 0.6982, 0.9894], ["Se", 0.5194, 0.6986, 0.1098], ["W", 0.6864, 0.1989, 0.0498], ["Se", 0.3531, 0.8646, 0.9892], ["Se", 0.3536, 0.8659, 0.1095], ["W", 0.8535, 0.5315, 0.05], ["Se", 0.5199, 0.1991, 0.9896], ["Se", 0.5185, 0.197, 0.1094], ["W", 0.0193, 0.865, 0.0497], ["Se", 0.6867, 0.532, 0.99], ["Se", 0.6865, 0.5327, 0.1093], ["W", 0.0194, 0.3649, 0.0501], ["Se", 0.687, 0.0318, 0.9903], ["Se", 0.6865, 0.0315, 0.1096], ["N", 0.6532, 0.4593, 0.3794], ["B", 0.4444, 0.5167, 0.7615], ["O", 0.5144, 0.9622, 0.2377], ["B", 0.0224, 0.7034, 0.5699], ["B", 0.8295, 0.8421, 0.6414], ["B", 0.0548, 0.5515, 0.7621], ["O", 0.6954, 0.7847, 0.6509], ["B", 0.8789, 0.6041, 0.7917], ["O", 0.8259, 0.6518, 0.3568], ["B", 0.6208, 0.9454, 0.2551], ["O", 0.8215, 0.4877, 0.822], ["B", 0.7284, 0.0652, 0.3298], ["O", 0.1632, 0.5848, 0.7296], ["O", 0.5933, 0.3213, 0.4503], ["O", 0.3985, 0.1231, 0.4799], ["O", 0.5331, 0.468, 0.6234], ["B", 0.8531, 0.8019, 0.7716], ["O", 0.4757, 0.6456, 0.5818], ["O", 0.0681, 0.3997, 0.6501], ["Hf", 0.9932, 0.6423, 0.3098], ["O", 0.7969, 0.829, 0.5191], ["O", 0.973, 0.8616, 0.7486], ["O", 0.8112, 0.4735, 0.3083], ["O", 0.5437, 0.0664, 0.887], ["O", 0.7778, 0.361, 0.5767], ["O", 0.8627, 0.0523, 0.5443], ["O", 0.2211, 0.1665, 0.4817], ["B", 0.5887, 0.6655, 0.4517], ["N", 0.0434, 0.429, 0.4318], ["B", 0.6229, 0.0097, 0.8805], ["Hf", 0.1717, 0.3299, 0.5999], ["O", 0.8929, 0.387, 0.5043], ["O", 0.5978, 0.1847, 0.6145], ["Hf", 0.4451, 0.7166, 0.8397], ["O", 0.9862, 0.5929, 0.6668], ["O", 0.5633, 0.6394, 0.8463], ["O", 0.0716, 0.5948, 0.3623], ["N", 0.4169, 0.3491, 0.2574], ["B", 0.5885, 0.3276, 0.4023], ["O", 0.4055, 0.0082, 0.3331], ["O", 0.1845, 0.3608, 0.3921], ["Hf", 0.5367, 0.4966, 0.544], ["B", 0.5018, 0.2517, 0.4867], ["B", 0.7552, 0.5088, 0.3435], ["O", 0.7155, 0.199, 0.7857], ["O", 0.5519, 0.7607, 0.4573], ["B", 0.2878, 0.5895, 0.7305], ["O", 0.5287, 0.2165, 0.3725], ["O", 0.5661, 0.8746, 0.8806], ["O", 0.9035, 0.7655, 0.2678], ["O", 0.448, 0.1571, 0.2437], ["O", 0.9157, 0.9392, 0.3182], ["B", 0.1007, 0.3433, 0.4307], ["B", 0.7405, 0.0861, 0.6618], ["B", 0.4569, 0.8199, 0.2308], ["O", 0.3998, 0.2449, 0.6587], ["B", 0.4563, 0.1757, 0.6778], ["O", 0.2922, 0.7749, 0.8237], ["O", 0.9412, 0.5459, 0.4366], ["B", 0.8601, 0.0574, 0.595], ["O", 0.9076, 0.9649, 0.616], ["B", 0.6752, 0.2305, 0.5738], ["O", 0.0218, 0.4044, 0.8839], ["B", 0.2205, 0.7438, 0.2373], ["B", 0.3269, 0.8808, 0.8001], ["O", 0.8435, 0.2162, 0.6753], ["O", 0.35, 0.638, 0.686], ["B", 0.3439, 0.562, 0.5696], ["O", 0.6116, 0.3633, 0.2121], ["B", 0.4898, 0.0539, 0.617], ["B", 0.9522, 0.4465, 0.4635], ["O", 0.2251, 0.2794, 0.8431], ["O", 0.6198, 0.4685, 0.8615], ["B", 0.9518, 0.2785, 0.6462], ["N", 0.8309, 0.0681, 0.3613], ["O", 0.484, 0.4516, 0.7946], ["B", 0.97, 0.8659, 0.3028], ["O", 0.9637, 0.2124, 0.8298], ["O", 0.2387, 0.8707, 0.2336], ["O", 0.7188, 0.331, 0.88], ["O", 0.7268, 0.0266, 0.2824], ["O", 0.9862, 0.0156, 0.4836], ["O", 0.5372, 0.9114, 0.5093], ["O", 0.2322, 0.5602, 0.587], ["B", 0.5248, 0.1074, 0.3521], ["N", 0.9911, 0.6306, 0.7626], ["O", 0.9738, 0.569, 0.5582], ["O", 0.3742, 0.9882, 0.7756], ["B", 0.6623, 0.8701, 0.7732], ["O", 0.6876, 0.6851, 0.4164], ["O", 0.1589, 0.1588, 0.5901], ["O", 0.5406, 0.2185, 0.7154], ["Hf", 0.0995, 0.9605, 0.5942], ["O", 0.1376, 0.7648, 0.598], ["O", 0.6474, 0.1434, 0.5359], ["O", 0.1674, 0.9597, 0.6639], ["O", 0.2324, 0.8079, 0.6869], ["B", 0.0933, 0.1433, 0.4774], ["B", 0.2775, 0.094, 0.5025], ["O", 0.5724, 0.8104, 0.2415], ["O", 0.8126, 0.676, 0.7941], ["O", 0.2288, 0.0104, 0.5396], ["B", 0.0296, 0.5311, 0.4051], ["O", 0.6413, 0.0177, 0.6939], ["Hf", 0.8507, 0.3121, 0.8334], ["O", 0.3282, 0.7224, 0.2262], ["Hf", 0.5156, 0.6292, 0.6558], ["B", 0.6044, 0.8929, 0.4721], ["O", 0.105, 0.6426, 0.2568], ["N", 0.3345, 0.5478, 0.7725], ["B", 0.5535, 0.0071, 0.5416], ["O", 0.2245, 0.1349, 0.2799], ["B", 0.1699, 0.2804, 0.3551], ["Hf", 0.157, 0.6234, 0.6468], ["O", 0.0256, 0.4419, 0.7909], ["O", 0.7389, 0.0312, 0.6183], ["O", 0.918, 0.0153, 0.8766], ["B", 0.4184, 0.3641, 0.6447], ["B", 0.2948, 0.272, 0.2848], ["O", 0.5124, 0.318, 0.5284], ["O", 0.9613, 0.2063, 0.607], ["O", 0.641, 0.1006, 0.3479], ["O", 0.2568, 0.3369, 0.317], ["O", 0.5135, 0.5549, 0.7197], ["O", 0.2945, 0.5659, 0.8726], ["N", 0.4091, 0.0357, 0.6586], ["O", 0.0695, 0.2466, 0.4645], ["O", 0.7307, 0.611, 0.546], ["N", 0.9676, 0.7852, 0.5546], ["B", 0.7808, 0.0382, 0.4086], ["B", 0.945, 0.052, 0.345], ["O", 0.9011, 0.7817, 0.6531], ["O", 0.7633, 0.1016, 0.8711], ["O", 0.316, 0.3946, 0.6497], ["N", 0.764, 0.8539, 0.7721], ["O", 0.5304, 0.5509, 0.4771], ["O", 0.0849, 0.8628, 0.3169], ["B", 0.5608, 0.5248, 0.8332], ["O", 0.4691, 0.9635, 0.5815], ["B", 0.8847, 0.1039, 0.8582], ["B", 0.8783, 0.443, 0.5462], ["O", 0.3174, 0.4391, 0.548], ["Hf", 0.0235, 0.765, 0.7002], ["O", 0.0736, 0.1441, 0.3546], ["B", 0.7161, 0.603, 0.3923], ["B", 0.7125, 0.4307, 0.8559], ["Hf", 0.5698, 0.0788, 0.7454], ["B", 0.2726, 0.9335, 0.6682], ["O", 0.5523, 0.8789, 0.7793], ["B", 0.8789, 0.967, 0.5152], ["Hf", 0.17, 0.4141, 0.8335], ["B", 0.4939, 0.2963, 0.2365], ["Hf", 0.2785, 0.0002, 0.2853], ["B", 0.8338, 0.7399, 0.5389], ["N", 0.7166, 0.999, 0.4476], ["H", 0.8145, 0.7487, 0.2593], ["H", 0.502, 0.1227, 0.2286], ["H", 0.6326, 0.4479, 0.1974], ["H", 0.4583, 0.4505, 0.2586], ["H", 0.3168, 0.297, 0.8415], ["H", 0.593, 0.1657, 0.887], ["H", 0.0541, 0.4861, 0.9023], ["H", 0.0056, 0.037, 0.8644]]}, "definitions": "The barrier for holes is the channel's valence edge less the insulator's, and that for electrons is the insulator's conduction edge less the channel's. By our own rule, the glass's valence edge passes over one filled level for every 20 anions, which in oxides usually puts it 0.2 to 0.7 eV under the highest, and with nitrogen can put it further. Its conduction edge passes over up to as many empty levels that are spread over fewer than ten atoms.", "run_times": ["r²SCAN and HSE06 on the channel in our DFT code, 2 runs (3 to 12 atoms): 24 to 45 s each on 16 vCPUs (AMD EPYC, Intel Xeon).", "melt, quench and vibrations of the glass with PET-MAD, 6 runs (126 atoms): 2,631 to 3,437 s each on 4 vCPUs (AMD EPYC).", "r²SCAN relaxation of the glass in our DFT code, 6 runs (126 atoms): 269 to 983 s each on 16 vCPUs (AMD EPYC, Intel Xeon).", "levels of the glass in our DFT code, once with HSE06 and twice with dielectric-dependent PBE0, 6 runs (126 atoms): 377 to 813 s each on 16 vCPUs (AMD EPYC, Intel Xeon).", "melt and quench of the film with PET-MAD, 16 runs (163 atoms): 1,675 to 3,183 s each on 4 vCPUs (AMD EPYC, Intel Xeon).", "relaxation of the sheet on the film with PET-MAD and D3, 16 runs (199 atoms): 659 to 969 s each on 4 vCPUs (AMD EPYC).", "r²SCAN+rVV10 relaxation of the stack in our DFT code, 15 runs (199 atoms): 101 to 188 s each on 16 vCPUs (AMD EPYC).", "r²SCAN+rVV10 relaxation of the stack in our DFT code, with no result as it stopped with an error, 2 runs: 272 to 285 s each on 16 vCPUs (AMD EPYC)."]}